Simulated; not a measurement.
{"formula": "Cd3O2S", "space_group": "Cc", "property": "point defect", "of": {"defect": "interstitial H"}, "method": {"name": "r²SCAN supercell at one k-point, searched from several starting structures in PBEsol, corrected for its size, and set against HSE06's band edges", "program": "VASP 6.6.1, with our DFT code for the band edges and the permittivity, and pydefect 0.10.1 for the correction", "known_error": "Hydrogen's levels were 0.07 eV from measured ones on average in eight semiconductors; formation energies were 0.5 eV off for Schottky and Frenkel pairs, nearly all in halides, and a like calculation of neutral oxygen vacancies was 0.8 eV off."}, "notes": ["Charges from +1 to −1 were calculated, in a supercell of 48 atoms whose images lie 9.9 Å apart. There, at one mean-value k-point, away from Γ, VASP relaxed 13 defect structures with PBEsol, and then, with r²SCAN, the best at each charge that the defect held. A relaxation stops, often at its first step in the second functional, once it is predicted to gain under 4 meV more in the first or 8 meV in the second, and that gain is counted. One that runs out of steps may have up to 50 meV left. The size correction (after Kumagai and Oba) uses a static permittivity of 10.9 to 11.1 by axis, from our DFT code's perturbation theory with r²SCAN. That functional gives this crystal a direct gap of only 0.42 eV, so the permittivity is a rough one, from a coarse k-mesh that avoids the points of high symmetry.", "Only its likeliest places were calculated, so a lower one may have been missed. Only the nearest neighbours are listed, so longer bonds may be left out.", "The remaining notes are on the crystal's structure and ground state.", "The gap of an oxide of Zn, Cd, In or tetravalent Sn in r²SCAN is often half the real one."], "caution": "Some of these results are doubtful; see the notes after them.", "values": {"host_band_gap_eV": 1.14, "stable_charges": [1, 0], "transition_levels": [{"charges": "+1/0", "above_valence_band_eV": 1.13, "below_conduction_band_eV": 0.01, "kind": "shallow donor"}], "formation_energy_with_fermi_level_at_valence_band_top_eV": {"+1": -1.18, "0": -0.05}, "formation_energy_with_fermi_level_in_mid_gap_eV": -0.61, "growth_for_these_energies": {"favours_the_defect": "most", "chemical_potentials_from_elements_at_0_K_eV": {"H": -0.71}, "in_equilibrium_with": ["H₂ gas at 1000 K and 1 bar"]}}, "structure": {"cell": {"a": 6.493, "b": 11.371, "c": 6.449, "beta": 108.76}, "sites": [["Cd", "4a", 0, 0.0804, 0], ["Cd", "4a", 0.0561, 0.2263, 0.5059], ["Cd", "4a", 0.0568, 0.3956, 0.0427], ["O", "4a", 0.4116, 0.2587, 0.6427], ["O", "4a", 0.4101, 0.4185, 0.1387], ["S", "4a", 0.4112, 0.0903, 0.1324]], "relaxed_in": "r²SCAN", "starting_structure": "a calculated one from the Alexandria database"}, "ground_state": {"method": "r²SCAN", "program": "our DFT code", "energy_above_hull_meV_per_atom": 88, "magnetic_order": "none"}, "notes_on_the_results": {"notes": ["Aligned by the mean electrostatic potential, HSE06's valence-band top lies 0.50 eV below r²SCAN's, and its conduction-band bottom 0.24 eV above r²SCAN's, whose gap is 0.41 eV with the supercell's settings. Unless it is said below, a deep level stays put while those edges move, so its depth changes by that edge's shift.", "The level (+1/0) is shallow: no deeper state of its electron was found by a search that began in PBEsol, and a hydrogen-like model with a calculated band mass of 0.11 free-electron masses binds it by roughly 0.013 eV.", "At a charge of +1, it has 1 O at 0.97 Å, and one Cd atom has moved 1.0 Å away from it.", "With the Fermi level at the valence-band top, the formation energy is 3.80 eV at a charge of −1. By these runs that charge is never stable, and in a larger cell the defect may not keep it.", "H₂ is taken as no richer than at 1000 K and 1 bar, and all else is at 0 K. Steam and hydrogen's other gaseous compounds are counted only as solids at 0 K, so in a crystal that hydrogen reduces easily the true formation energy is higher. When neutral it costs about nothing, so it mixes freely with the host."]}, "run_times": {"this_property": ["Our DFT code, r²SCAN single point (12 atoms, 36 k-points): 7 s on 4 vCPUs (AMD EPYC 9R45).", "Our DFT code, HSE06 single point (12 atoms, 80 k-points): 84 s on 16 vCPUs (Intel Xeon).", "Our DFT code, r²SCAN single point with band energies (12 atoms, 100 k-points, bands at 4 k-points): 21 s on 4 vCPUs (Intel Xeon 6975P-C).", "Our DFT code, r²SCAN DFPT permittivity and Born charges with their ground state (12 atoms, 36 k-points): 15 min on 4 vCPUs (Intel Xeon Platinum 8488C).", "Our DFT code, r²SCAN DFPT Γ-point phonons with their ground state (12 atoms, 36 k-points): 75 min on 4 vCPUs (Intel Xeon 6975P-C).", "pydefect, finite-size charge corrections, 13 runs: 2 to 3 s each on 4 vCPUs (Intel Xeon), summing to 30 s.", "Its runs, timed or not, include those on the perfect crystal, and any on an element, but not those behind its hull of competing phases."]}}